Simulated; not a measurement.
{"formula": "MoRhPdPt", "space_group": "P4mm", "property": "optical response and colour of a metal", "method": {"name": "r²SCAN", "program": "dft", "known_error": "In our tests on 21 metals, its reflectance near 633 nm missed the measured one by 4 percentage points in the median, but by 19 to 28 in copper, TiN and AuAl₂, and in an earlier test by 38 in VN."}, "notes": ["The spectrum is that of independent particles, without local fields or spin–orbit coupling. The free electrons' damping isn't calculated, but taken as 0.1 eV. The transitions between bands are smeared by 0.1 eV, and their lifetimes, which would smooth peaks and dips, are left out.", "A reflectance is a flat surface's at normal incidence, and the colour is that of its mirror reflection in daylight. They and ε are means over polarisations. The film is free-standing and has that mean ε, and the sunlight is AM1.5G. The sphere is far smaller than the wavelength, and a value for a range is a mean over photon energy.", "The lowest plasmon is taken as the first energy at which ε₁ rises through zero with an ε₂ under 2, or under 5 if that zero is sharp."], "values": {"unscreened_plasma_energy_of_free_electrons_eV": 7.11, "least_unscreened_plasma_energy_over_polarisations_eV": 4.75, "polarisation_of_plasmon_and_onset": "across c", "lowest_plasmon_eV": null, "interband_onset_eV": null, "reflectance_percent": {"450 nm": 68, "550 nm": 69, "633 nm": 69, "650 nm": 69}, "permittivity_at_633_nm": {"ε1": -13, "ε2": 37}, "interband_ε2": {"0.5 eV": 107, "0.75 eV": 73, "1 eV": 50, "1.25 eV": 44, "1.5 eV": 37, "2 eV": 36, "3 eV": 21, "5 eV": 6.7}, "plasmonic_quality_−ε1/ε2_at_633_nm": 0.34, "colour_CIELAB": {"L*": 86, "a*": 1, "b*": 0, "C*": 1}, "sunlight_absorbed_by_an_opaque_piece_percent": 27, "daylight_through_a_10_nm_film_percent": 11, "width_of_hyperbolic_range_eV": 0.0, "absorption_of_a_small_sphere_in_water_um2_per_um3": {"400 to 700 nm": 8.4, "700 to 1350 nm": 2.8}, "mean_interband_ε2_from_800_to_2500_nm": 58}, "structure": {"cell": {"a": 2.752, "c": 7.823}, "sites": [["Mo", "1a", 0, 0, 0], ["Rh", "1b", 0.5, 0.5, 0.2293], ["Pd", "1a", 0, 0, 0.4875], ["Pt", "1b", 0.5, 0.5, 0.752]], "relaxed_in": "r²SCAN", "starting_structure": "a calculated one from the Alexandria database"}, "ground_state": {"method": "r²SCAN", "program": "dft", "energy_above_hull_meV_per_atom": 50, "magnetic_order": "none"}, "notes_on_the_results": {"notes": ["The free electrons' plasma energy is 7.11 eV (8.0 across c and 4.8 along c). The plasmon is given for light polarised across c, where the crystal conducts best. That polarisation's ε₁ first rises through zero at 10.63 eV, but with an ε₂ of 2.3 that is too damped to count as a plasmon. With such a loss a zero counts only if its width is under a fifth of its energy, and this one's width is 6.17 eV. That polarisation has no plasmon up to 24 eV.", "For light polarised across c, the ε₂ of the transitions between bands is already over 1 at 0.3 eV, the lowest energy that is looked at, so no onset is given.", "The absorption of a small sphere of it in water has no strong, clear peak between 0.5 and 5 eV, but rises to 70 μm² per μm³ by 5 eV. The sphere's plasmon needs ε₁ near −3.5 and a small ε₂.", "From 1.12 eV to 1.23 eV, ε₁ is negative for one polarisation and positive for another. But to count as hyperbolic it has to be larger in size than ε₂ in both, and no such range is 0.05 eV wide. Within that stretch it comes nearest at 1.16 eV, where ε is −44 + 43i across c and 2.5 + 58i along c."]}, "run_times": {"this_property": ["r²SCAN single point with independent-particle optics (4 atoms, 968 k-points, 484-point k-mesh for the optics, 74 bands, k·p interpolation between the k-points): 50 s on 4 vCPUs (AMD EPYC)."]}}